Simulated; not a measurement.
{"formula": "Ba5V3O12F", "space_group": "P6_3/m", "property": "point defect", "of": {"defect": "Mo on V's site"}, "method": {"name": "HSE06 supercell at one k-point, with the atoms held where r²SCAN left them after a search in PBEsol, and corrected for its size", "program": "VASP 6.6.1, with our DFT code for the band gap and the permittivities, and pydefect 0.10.1 for the correction"}, "notes": ["Charges from +1 to −1 were calculated, in a supercell of 84 atoms whose images lie 10.4 Å apart. There, at one mean-value k-point, away from Γ, VASP relaxed twelve defect structures with PBEsol, and then, with r²SCAN, the best at each charge that the defect held. A relaxation stops, often at its first step in the second functional, once it is predicted to gain under 4 meV more in the first or 8 meV in the second, and that gain is counted. One that runs out of steps may have up to 50 meV left. The size correction (after Kumagai and Oba) uses a static permittivity of 10.0 to 10.6 by axis.", "VASP then ran HSE06 on four of the defect's structures and on the perfect cell, with the atoms held. Those are the states that were stable in r²SCAN or might become so, with any other spin that lay lowest in PBEsol but that neither of the two could hold, and the hybrid hasn't tested any other charge. The valence-band top is the perfect cell's highest level, moved by r²SCAN's step from its k-point to the true top, and the gap of 5.7 eV is HSE06's by our DFT code.", "Where Mo has a partly filled d or f shell, its levels are less sure, since its structures and spins come from semilocal functionals, and a hybrid too can misplace such a shell.", "Each charge's spin was chosen at a k-point that splits degenerate levels, and in PBEsol unless another came close there, so a higher one may be the true one. Only the nearest neighbours are listed, so longer bonds may be left out.", "The remaining notes are on the crystal's structure and ground state.", "In our tests on thirteen oxides of pentavalent V, the gap in r²SCAN was from 13% narrower than the measured one to 30% wider, and more often wider."], "caution": "Some of these results are doubtful; see the notes after them.", "structure": {"cell": {"a": 10.448, "c": 7.871}, "sites": [["Ba", "4f", "1/3", "2/3", 0.0006], ["Ba", "6h", 0.0151, 0.2552, 0.25], ["V", "6h", 0.4015, 0.3677, 0.25], ["O", "6h", 0.1549, 0.6739, 0.25], ["O", "6h", 0.5339, 0.1249, 0.25], ["O", "12i", 0.0918, 0.3466, 0.5765], ["F", "2a", 0, 0, 0.25]], "relaxed_in": "r²SCAN", "starting_structure": "a calculated one from the Materials Cloud three-dimensional crystals database, as copied in the data set Massive Atomic Diversity"}, "values": {"host_band_gap_eV": 5.68, "stable_charges": [1, 0, -1], "transition_levels": [{"charges": "+1/0", "above_valence_band_eV": 4.29, "below_conduction_band_eV": 1.4}, {"charges": "0/-1", "above_valence_band_eV": 5.35, "below_conduction_band_eV": 0.33}]}, "ground_state": {"method": "r²SCAN", "program": "our DFT code", "energy_above_hull_meV_per_atom": 0, "magnetic_order": "none"}, "notes_on_the_results": {"notes": ["As the Fermi level rises through the gap, the defect's charge goes from +1 to 0, then −1. (+1/0) lies 4.29 eV above the valence-band top and 1.40 eV below the conduction-band bottom. (0/−1) lies 5.35 eV above the valence-band top and 0.33 eV below the conduction-band bottom.", "Counting from the valence-band top, the study from r²SCAN's energies, in the same gap, has (+1/0) at 4.32 eV; (0/−1) at 5.33 eV.", "At a charge of +1, it has 4 O at 1.76 Å, where V had 4 O at 1.71 Å. At a charge of 0, with one unpaired electron and 81% of the atoms' spin on one Mo, it has 4 O at 1.82 Å, where V had 4 O at 1.71 Å. At a charge of −1, it has 4 O at 1.84 to 1.88 Å, where V had 4 O at 1.71 Å.", "In the study in r²SCAN, the last electron at a charge of −1 is bound hardly more deeply, if at all, than one that traps itself in the perfect crystal, which gains 0.89 eV with its self-interaction avoided. So it may belong or pass to the host, and that charge may not be stable. In such a compound of V, HSE06's gap may be too wide as well as too narrow, and the levels' depths err with it."], "on_the_method": {"known_error": "Twenty donors' levels were 0.13 eV from measured ones on average, but the eight deeper than 0.1 eV were 0.3 off and the worst 1.2."}}, "run_times": {"this_property": ["Our DFT code, r²SCAN single point (42 atoms, 3×3×3 k-mesh): 34 s on 4 vCPUs (Intel Xeon).", "Our DFT code, HSE06 single point with band energies (42 atoms, 12 k-points, bands at 2 k-points): 5.6 min on 16 vCPUs (Intel Xeon).", "Our DFT code, r²SCAN single point with band energies (42 atoms, 36 k-points, bands at 4 k-points): 8 s on 16 vCPUs (AMD EPYC).", "Our DFT code, r²SCAN DFPT Γ-point phonons, permittivity and Born charges with their ground state (42 atoms, 3×3×3 k-mesh, further k-points of its own for the field's response): 3.0 min on 16 vCPUs (AMD EPYC).", "pydefect, finite-size charge corrections, 15 runs: 2 to 3 s each on 4 vCPUs, summing to 34 s.", "Its runs, timed or not, include those on the perfect crystal, and the semilocal search for the defect's structures."]}}